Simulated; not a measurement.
{"formula": "Sr2Ni4GeP3", "space_group": "P-4m2", "property": "plasma frequency and Fermi velocity", "method": {"name": "r²SCAN", "program": "The DFT code and BoltzTraP2 26.3.1", "known_error": "In our tests on 28 metals, its plasma frequencies missed the measured ones by 13% in the median and were mostly too high, most of all in the magnets Fe and FeSn, at 1.7 and 2.6 times the measured."}, "notes": ["BoltzTraP2 interpolated the bands from 840 irreducible k-points. The sums over the Fermi surface are at 300 K, without spin–orbit coupling. The plasma frequency is Drude's, unscreened. All electrons are taken to have one mean free path λ, which isn't calculated. Correlations that make electrons heavier are left out."], "structure": {"cell": {"a": 4.061, "c": 9.545}, "sites": [["Sr", "2g", 0, 0.5, 0.2467], ["Ni", "1a", 0, 0, 0], ["Ni", "1b", 0.5, 0.5, 0], ["Ni", "2g", 0, 0.5, 0.6243], ["Ge", "1c", 0.5, 0.5, 0.5], ["P", "1d", 0, 0, 0.5], ["P", "2g", 0, 0.5, 0.8773]], "relaxed_in": "r²SCAN", "starting_structure": "a calculated one from the Alexandria database"}, "values": {"plasma_frequency_eV": 4.4, "rms_fermi_velocity_1e5_m_per_s": 4.49, "resistivity_times_mean_free_path_1e-16_ohm_m2": 12.0, "lowest_plasma_frequency_eV": 3.23, "highest_plasma_frequency_eV": 4.88, "resistivity_times_mean_free_path_along_best_axis_1e-16_ohm_m2": 9.77, "resistivity_times_mean_free_path_along_worst_axis_1e-16_ohm_m2": 21.6}, "ground_state": {"method": "r²SCAN", "program": "dft", "energy_above_hull_meV_per_atom": 82, "magnetic_order": "none"}, "notes_on_the_results": {"notes": ["The plasma frequency is 4.88 eV in the ab plane and 3.23 along c, with a root mean square of 4.40. On their own k-mesh, these sums have 0.58 states per eV and atom at the Fermi level.", "The resistivity times λ is 9.77 × 10⁻¹⁶ Ω m² in the ab plane and 21.6 along c, with a harmonic mean of 12.0."]}, "run_times": {"this_property": ["r²SCAN single point with band energies (10 atoms, 294 k-points, bands at 60 k-points): 24 s on 4 vCPUs (Intel Xeon).", "r²SCAN single point with band energies, 6 runs (10 atoms, 294 k-points): from 10 s (bands at 324 k-points) to 38 s (bands at 320 k-points) on 16 vCPUs, summing to 2.1 min.", "BoltzTraP2, band interpolation and Boltzmann transport, 4 runs (10 atoms, 6 bands): from 4 s (60 irreducible k-points) to 7 s (840 irreducible k-points) on 4 vCPUs (Intel Xeon), summing to 22 s.", "Together these used 36 vCPU-minutes."]}}